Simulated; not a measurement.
{"formula": "YSb", "space_group": "Fm-3m", "property": "the elastic constants, and the bulk, shear and Young's moduli", "method": {"name": "small strains, starting from the crystal as relaxed in PBE+D3", "program": "our DFT code", "run_in": "PBE+D3", "as_run": ["Our DFT code strained the relaxed crystal, in PBE+D3."], "in_general": "The cell is strained slightly along each independent direction, its atoms are relaxed, and the elastic constants are read from the stresses, in the ground state's own method and magnetic order. The moduli are Hill's means for a dense polycrystal at 0 K. They say how a perfect crystal gives at first, and nothing of when it yields or breaks. Our DFT code, VASP or ABINIT gives the forces and stresses, and our own scripts fit the constants to them. Outside our DFT code they also relax the atoms, and they correct VASP's stress for its cutoff."}, "notes": ["Our DFT code strained the relaxed crystal, in PBE+D3."], "caution": "Some of these results are doubtful; see the notes after them.", "values": {"bulk_modulus_in_GPa": 65, "shear_modulus_in_GPa": 38, "Young's_modulus_in_GPa": 96}, "structure": {"cell": {"a": 6.125}, "sites": [["Y", "4a", 0, 0, 0], ["Sb", "4b", 0.5, 0.5, 0.5]], "relaxed_in": "PBE+D3", "starting_structure": "a measured one from the Crystallography Open Database"}, "notes_on_the_results": {"notes": ["Elastic constants in GPa (atoms relaxed under strains of about 2%): C₁₁ = 167, C₁₂ = 14.8, C₄₄ = 23.1.", "A polycrystal, by Hill's mean: bulk modulus 65.5 GPa, shear modulus 38.2 GPa, Young's modulus 95.9 GPa, Poisson's ratio 0.26. The crystal is so anisotropic that the mean is only a rough guide, since Reuss's and Voigt's bounds put the shear modulus between 32.1 and 44.3 GPa."]}, "run_times": {"this_calculation": ["Our DFT code, PBE+D3 relaxation in a fixed cell for the elastic constants, 2 runs (2 atoms, 19×19×19 k-mesh, 1 step): 2 to 3 s each on 16 vCPUs (AMD EPYC)."]}}